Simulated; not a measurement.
{"formula": "Li4RuPdGa2", "space_group": "P-4m2", "property": "orbital make-up of the electronic states", "method": {"name": "r²SCAN, with Löwdin's projections of the states", "program": "our DFT code", "known_error": "In our tests on 61 crystals, our DFT code and VASP agreed within 0.05 eV on a centre and 1 point on a share nine times in ten, but another choice of orbitals often changes a share by 10 to 60% of itself, and typically moves a centre by 0.1 eV, or by 0.3 for an early metal's d and 0.7 for a metal's p."}, "notes": ["Our DFT code projects the states on free atoms' orbitals, made orthogonal by Löwdin's method, and our own script averages over energy, so counts and shares are approximate.", "A shell's centre is the mean energy of the middle 80% of its filled states, over all its element's atoms, and its marks are the means around their 10% and 90% points. Its count includes its share of the bonds, so a formally empty shell has one too.", "Energies are from the Fermi level, and states are counted down to −12 eV, or −17 for Ga 4s and Ga 4p. A shell may have gaps between its marks, so its centre is a mean and needn't be a level. Weight in a distant band can pull a mark far out, and the centre too.", "Densities of states are of both spins, and are converged to about 5%, except beside narrow peaks and in dips. Those at the Fermi level are averaged over about 0.1 eV, so beside a steep edge they take in its tail.", "The rest of the states lies in shells that aren't named, such as most elements' outer s, or in no orbital, as between the atoms. Most metals' empty p shells aren't projected on, so their neighbours' counts and shares take in part of that weight."], "values": {"filled_shells": {"Ru 4d": {"electrons_per_atom": 7.7, "centre_eV": -1.75, "lower_mark_eV": -3.4, "upper_mark_eV": -0.7}, "Pd 4d": {"electrons_per_atom": 9.5, "centre_eV": -3.17, "lower_mark_eV": -3.9, "upper_mark_eV": -2.0}, "Ga 4s": {"electrons_per_atom": 1.3, "centre_eV": -6.66, "lower_mark_eV": -7.7, "upper_mark_eV": -2.9}, "Ga 4p": {"electrons_per_atom": 2.5, "centre_eV": -2.53, "lower_mark_eV": -4.0, "upper_mark_eV": -0.6}}, "states_at_the_fermi_level_per_eV_per_atom": 0.3, "mean_states_per_eV_per_atom_in_ranges_from_the_fermi_level": {"−1.5 to 0 eV": 0.45, "−0.3 to 0 eV": 0.31, "0 to 0.3 eV": 0.29, "0 to 1.5 eV": 0.33}, "shares_at_the_fermi_level_percent": {"Ga 4p": 39, "Ru 4d": 34, "Pd 4d": 6, "Ga 4s": 4, "the rest": 17}, "states_at_the_fermi_level_per_eV_per_atom_of_its_element": {"Ru 4d": 0.83, "Pd 4d": 0.15, "Ga 4s": 0.044, "Ga 4p": 0.47}}, "structure": {"cell": {"a": 4.225, "c": 6.045}, "sites": [["Li", "1a", 0, 0, 0], ["Li", "1c", 0.5, 0.5, 0.5], ["Li", "2g", 0, 0.5, 0.2562], ["Ru", "1b", 0.5, 0.5, 0], ["Pd", "1d", 0, 0, 0.5], ["Ga", "2g", 0, 0.5, 0.7692]], "relaxed_in": "r²SCAN", "starting_structure": "a calculated one from the Open Quantum Materials Database"}, "ground_state": {"method": "r²SCAN", "program": "our DFT code", "energy_above_hull_meV_per_atom": 6, "magnetic_order": "none"}, "notes_on_the_results": {"notes": ["Within 1.5 eV of the Fermi level the density of states, per eV and atom and averaged over about 0.1 eV, is highest (0.79) at the lower end of that range. Within 1.5 eV of the Fermi level it is lowest (0.29) at +0.10 eV."]}, "run_times": {"this_property": ["Our DFT code, r²SCAN single point with density of states (8 atoms, 486 k-points, 2,816-point k-mesh for the density of states): 21 s on 16 vCPUs (Intel Xeon)."]}}